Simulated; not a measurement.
{"formula": "Ir", "space_group": "Fm-3m", "property": "the elastic constants, and the bulk, shear and Young's moduli", "method": {"name": "small strains, starting from the crystal as relaxed in RPBE", "program": "our DFT code", "run_in": "RPBE", "as_run": ["Our DFT code strained the relaxed crystal, in RPBE."], "in_general": "The cell is strained slightly along each independent direction, its atoms are relaxed, and the elastic constants are read from the stresses, in the ground state's own method and magnetic order. The moduli are Hill's means for a dense polycrystal at 0 K. They say how a perfect crystal gives at first, and nothing of when it yields or breaks. Our DFT code, VASP or ABINIT gives the forces and stresses, and our own scripts fit the constants to them. Outside our DFT code they also relax the atoms, and they correct VASP's stress for its cutoff."}, "notes": ["Our DFT code strained the relaxed crystal, in RPBE."], "structure": {"cell": {"a": 3.886}, "sites": [["Ir", "4a", 0, 0, 0]], "relaxed_in": "RPBE", "starting_structure": "a measured one from the Crystallography Open Database"}, "values": {"bulk_modulus_in_GPa": 333, "shear_modulus_in_GPa": 213, "Young's_modulus_in_GPa": 527}, "notes_on_the_results": {"notes": ["Elastic constants in GPa (atoms relaxed under strains of about 2%): C₁₁ = 562, C₁₂ = 219, C₄₄ = 246.", "A polycrystal, by Hill's mean: bulk modulus 333 GPa, shear modulus 213 GPa, Young's modulus 527 GPa, Poisson's ratio 0.24."]}, "run_times": {"this_calculation": ["Our DFT code, RPBE relaxation in a fixed cell for the elastic constants, 2 runs (1 atom, 30×30×30 k-mesh, 1 step): 11 to 17 s each on 4 vCPUs."]}}